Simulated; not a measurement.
{"formula": "CsCdAsSe3", "space_group": "P2_1/c", "property": "point defect", "of": {"defect": "Ge on As's site"}, "method": {"name": "r²SCAN+rVV10 supercell at one k-point, searched from several starting structures in PBEsol, corrected for its size, and set against HSE06's band edges", "program": "VASP 6.6.1, with our DFT code for the band edges and the permittivity, and pydefect 0.10.1 for the correction", "known_error": "Twenty donors' levels were 0.15 eV from measured ones on average, but the seven deeper than 0.1 eV were 0.4 off and the worst 1.4, and localised holes were up to 0.8 eV too deep; formation energies were 0.5 eV off for Schottky and Frenkel pairs, nearly all in halides, and a like calculation of neutral oxygen vacancies was 0.8 eV off."}, "notes": ["Charges from +1 to −1 were calculated, in a supercell of 48 atoms whose images lie 12.5 Å apart. There, at one mean-value k-point, away from Γ, VASP relaxed ten defect structures with PBEsol, and then, with r²SCAN+rVV10, the best at each charge that the defect held. A relaxation stops, often at its first step in the second functional, once it is predicted to gain under 4 meV more in the first or 8 meV in the second, and that gain is counted. One that runs out of steps may have up to 50 meV left. The size correction (after Kumagai and Oba) uses a static permittivity of 6.5 to 10.5 by axis.", "The remaining notes are on the crystal's structure and ground state.", "The gap in r²SCAN+rVV10 is typically 20 to 30% too narrow, by our tests."], "caution": "Some of these results are doubtful; see the notes after them.", "values": {"host_band_gap_eV": 2.83, "stable_charges": [1, 0, -1], "transition_levels": [{"charges": "+1/0", "above_valence_band_eV": null, "below_conduction_band_eV": null}, {"charges": "0/-1", "above_valence_band_eV": 1.34, "below_conduction_band_eV": 1.49, "kind": "hole localised at the defect"}], "formation_energy_with_fermi_level_at_valence_band_top_eV": {"+1": 0.18, "0": 0.76, "-1": 2.11}, "formation_energy_with_fermi_level_in_mid_gap_eV": 0.69, "growth_for_these_energies": {"favours_the_defect": "most", "chemical_potentials_from_elements_at_0_K_eV": {"Ge": -0.59, "As": 0.0}, "in_equilibrium_with": ["elemental As", "solid CdSe from the Materials Project", "solid Cs₂CdGe₃Se₈", "solid Cs₃GeAsSe₅ from the Materials Project"]}, "unpaired_electrons": {"+1": 0, "0": 1, "-1": 0}}, "structure": {"cell": {"a": 10.377, "b": 6.886, "c": 14.674, "beta": 132.18}, "sites": [["Cs", "4e", 0.1169, 0.207, 0.1818], ["Cd", "4e", 0.4818, 0.1714, 0.1425], ["As", "4e", 0.4027, 0.6441, 0.0321], ["Se", "4e", 0.2085, 0.1148, 0.4719], ["Se", "4e", 0.2535, 0.6848, 0.3446], ["Se", "4e", 0.3387, 0.6533, 0.6341]], "relaxed_in": "r²SCAN+rVV10", "starting_structure": "a measured one from the Crystallography Open Database"}, "ground_state": {"method": "r²SCAN+rVV10", "program": "our DFT code", "energy_above_hull_meV_per_atom": 0, "magnetic_order": "none"}, "notes_on_the_results": {"notes": ["Aligned by the mean electrostatic potential, HSE06's valence-band top lies 0.26 eV below r²SCAN+rVV10's, and its conduction-band bottom 0.25 eV above r²SCAN+rVV10's, whose gap is 2.32 eV with the supercell's settings. Unless it is said below, a deep level stays put while those edges move, so its depth changes by that edge's shift.", "The level (+1/0) isn't settled, since if the localised hole comes out too deep, it comes out too near the valence band. The crossing (+1/−1) doesn't depend on that, and lies 0.96 eV above the valence-band top. At the level (0/−1) the hole is localised on and around one Ge (one with 3 Se neighbours). Its energy is taken from the orbital that it empties, in the distorted cell with that orbital filled, since r²SCAN would spread it out, and moves with the valence-band top from r²SCAN to HSE06. In our tests holes that spread this far over their neighbours came out 0.2 to 0.3 eV too deep in a cell of the usual size.", "At a charge of −1, it has 3 Se at 2.45 to 2.55 Å, where As had 3 Se at 2.37 to 2.44 Å. At a charge of +1, it has 3 Se at 2.29 to 2.35 Å and 1 As at 2.77 Å, where As had 3 Se at 2.37 to 2.44 Å, and lies 0.6 Å off the site, and 2 Se atoms have moved 0.8 to 1.0 Å towards the defect's site. At a charge of 0 the defect has the localised hole. 36% of its orbital is on one Ge, with 46% in all on three Se nearby. The Ge's 3 bonds to Se, of 2.45 to 2.55 Å, shorten by between 0.08 and 0.12 Å. The Ge moves 0.33 Å relative to those neighbours.", "The following capture's numbers are only for information, and aren't settled, since the carrier is loosely trapped, and in GaN such a one's emission came out 0.8 eV too low. At a charge of 0 the defect can capture an electron from the conduction-band bottom, which frees 1.48 eV. The atoms then move, by 5.0 amu^½ Å in mass-weighted distance, and give 0.68 eV to phonons, so the emission peaks at 0.81 eV. Of that relaxation, 0.15 eV is the correction for the cell's size, mostly for the ions' polarisation beyond it. The motion and its forces are only those within the cell. By the forces that set off that motion, the phonons' mean energy is 25 meV, and so the Huang–Rhys factor is 28. That makes the band 0.30 eV wide at half its height in the cold, and 0.46 eV at 300 K. The two states' parabolas cross 0.24 eV up, which is the classical barrier to capture without light. Any error in HSE06's gap passes into these energies.", "These numbers aren't settled, and are only for information. Counted from the valence-band top, the runs put the level (+1/0) at 0.58 eV.", "With the Fermi level less than 0.72 eV below the conduction-band bottom its energy is below zero, so it would form until it had pushed the Fermi level back.", "Only the nearest neighbours are listed, so longer bonds may be left out. HSE06 often makes so wide a gap too narrow, by a few tenths of an eV or, in the widest, by over 2 eV, so levels may lie further from one edge or both than is given, and one just inside the true gap may be missed. The edges' error also passes into the formation energies of charged states, and of those with a shallow or localised carrier."]}, "run_times": {"this_property": ["Our DFT code, r²SCAN single point (24 atoms, 18 k-points): 27 s on 4 vCPUs (AMD EPYC).", "Our DFT code, r²SCAN single point (24 atoms, 54 k-points): 19 s on 16 vCPUs (AMD EPYC).", "Our DFT code, r²SCAN single point with band energies, 4 runs (24 atoms): from 15 s (45 k-points, bands at 4 k-points) to 35 s (18 k-points, bands at 58 k-points) on 16 vCPUs, summing to 1.7 min.", "Our DFT code, HSE06 single point with band energies (24 atoms, 18 k-points, bands at 3 k-points): 6.3 min on 32 vCPUs (Intel Xeon).", "Our DFT code, r²SCAN DFPT Γ-point phonons, permittivity and Born charges with their ground state (24 atoms, 24 k-points, further k-points of its own for the field's response): 8.0 min on 16 vCPUs (Intel Xeon).", "pydefect, finite-size charge corrections, 18 runs: 2 to 3 s each on 4 vCPUs, summing to 41 s.", "Its runs, timed or not, include those on the perfect crystal, and any on an element, but not those behind its hull of competing phases."]}}